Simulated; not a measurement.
{"material": "HfO2 with Dy on 12.5% of the cation sites and compensating vacancies on 3.12% of the O sites, stress-free", "wanted": "its permittivity, stiffness and piezoelectric constants", "series": ["HfO2 with 4 X on cation sites and 2 anion vacancies, in a cell of 32 formula units, stress-free: the element X changes", "Fluorite oxides with 4 Dy on cation sites and 2 anion vacancies, in a cell of 32 formula units, stress-free: the host changes", "HfO2 with 2n Dy on cation sites and n anion vacancies, in a cell of 32 formula units, stress-free: the number n changes"], "method": "Plane-wave PAW DFT in our DFT code, at 0 K, in a neutral periodic cell of 32 formula units, Hf28Dy4O62, with a smooth cutoff centred at 570 eV (510 in HSE06). Structures were searched with the learned potential PET-MAD, and relaxed on the forces of r²SCAN+rVV10. The cations are in one fixed quasi-random arrangement. Vacancies and guest anions are on the lowest sites that a search of each stress-free phase found. The search for the tetragonal phase leans against forms in which Hf and Zr lose their eighth bond, so such a form can lie lower. The cell's edges are relaxed and its angles held, but for the monoclinic one. The 4f shell of Dy is held in the core. Values in r²SCAN, PBEsol, LDA and HSE06 are each relaxed again in that functional, on its own lattice. Gaps are between the last filled and the first empty level on four k-points that include Γ, after a search for lower electronic states. Optical permittivities and Born charges are by perturbation theory, on k-points that our DFT code refines. The ions' harmonic response, the stiffness and the Berry phases are by finite differences on the k-point (¼, ¼, ¼), and in HSE06 on those four points.", "definitions": "Permittivities are relative and at fixed strain, stiffnesses are at fixed field, and piezoelectric constants are the proper ones. All are those of one domain, with no part from moving walls, hopping defects or a change of phase. Axes 1, 2 and 3 are x, y and z, which lie along or near each cell's a, b and c. In the polar phase a is the long axis, and c points along the polarisation as counted from the fluorite structure. The tetragonal phase has a cell like the fluorite's, and its fourfold axis is that of its largest shift, which is usually a. d33f is along c, with the plane across it clamped. A mean is a third of the trace. The effective polar frequency is that at which one vibration with all the Born charges' strength would give the ions' part of the permittivity. The shifts are means along axis 3, for a field or a strain along it, and linearity is tested only there. Coordinations are Hoppe's effective ones.", "known_errors": ["Mean errors of r²SCAN+rVV10 against measurements at room temperature, with marks that were set beforehand: monoclinic and polar fluorites' static permittivity, 17% on 4 values (mark 25%); bulk yttria-stabilised zirconia's static permittivity, 21% on 4 values (mark 20%) and 44% on 1 change with doping, which misses; doped tetragonal and cubic films' static permittivity, 41% on 6 values (mark 25%), which misses; yttria-stabilised zirconia's optical permittivity, 9% on 1 value (mark 10%).", "For HfO2 and its alloys alone, the sizes were off by these amounts: static permittivity −31 to +145% (8 values).", "For ZrO2 and its alloys alone, the sizes were off by these amounts: static permittivity −11 to +27% (6 values); optical permittivity +9% (1 value).", "Laboratories differ by up to about half on these permittivities. Stiffnesses, piezoelectric constants, strained films and uncompensated vacancies weren't checked against measurements.", "Against denser k-meshes, in one or two doped cells, the semilocal permittivities, stiffnesses and e33 moved by 0.2% at most, and the shears' e by under 2%, but the one k-point splits tetragonal HfO2's two equal principal values by up to 6%.", "In 16 polar cells VASP, along our DFT code's patterns of shifts, differed on average by 2.9% in the ions' part of ε33, 3.7% in e33 and 0.6% in C33.", "In 3 doped hafnias, the standard deviation between two or three quasi-random arrangements was 0 to 2% in the monoclinic phase's mean static permittivity, 1 to 5% in the polar one's, 18 to 39% in the tetragonal one's and 7 to 43% in e33.", "In 5 doped zirconias, the standard deviation between two or three quasi-random arrangements was 0 to 1% in the monoclinic phase's mean static permittivity, 1 to 10% in the polar one's, 2 to 7% in the tetragonal one's and 3 to 32% in e33."], "doubts": ["Some of these results are doubtful; see the notes after them."], "phases": {"polar orthorhombic (Pca2₁)": {"mean_static_permittivity": {"r²SCAN+rVV10": 22.0, "r²SCAN": 22.3, "PBEsol": 23.6, "LDA": 22.6, "HSE06": 21.7}, "static_permittivity_11_22_33": {"r²SCAN+rVV10": [19.2, 22.1, 24.7], "r²SCAN": [19.4, 22.9, 24.5], "PBEsol": [20.4, 23.9, 26.4], "LDA": [19.8, 23.0, 25.1], "HSE06": [18.8, 22.0, 24.4]}, "mean_optical_permittivity": {"r²SCAN+rVV10": 4.61, "r²SCAN": 4.58, "PBEsol": 4.99, "LDA": 5.02, "HSE06": 4.3}, "e33_C_per_m2": {"r²SCAN+rVV10": -0.75, "r²SCAN": -0.71, "PBEsol": -0.65, "LDA": -0.82, "HSE06": -0.65}, "e31_C_per_m2": {"r²SCAN+rVV10": -0.13, "r²SCAN": -0.64, "PBEsol": 0.01, "LDA": 0.22, "HSE06": -0.55}, "e32_C_per_m2": {"r²SCAN+rVV10": -1.07, "r²SCAN": -1.06, "PBEsol": -0.99, "LDA": -0.99, "HSE06": -0.99}, "e15_C_per_m2": {"r²SCAN+rVV10": 0.24, "r²SCAN": 0.08, "PBEsol": 0.27, "LDA": 0.33, "HSE06": 0.09}, "e24_C_per_m2": {"r²SCAN+rVV10": 0.66, "r²SCAN": 0.63, "PBEsol": 0.7, "LDA": 0.79, "HSE06": 0.58}, "d33_pm_per_V": {"r²SCAN+rVV10": -1.2, "r²SCAN": -0.8, "PBEsol": -1.1, "LDA": -1.8, "HSE06": -0.7}, "d31_pm_per_V": {"r²SCAN+rVV10": 2.3, "r²SCAN": -0.2, "PBEsol": 3.1, "LDA": 3.2, "HSE06": 0.0}, "d32_pm_per_V": {"r²SCAN+rVV10": -3.3, "r²SCAN": -2.4, "PBEsol": -3.5, "LDA": -3.1, "HSE06": -2.3}, "d15_pm_per_V": {"r²SCAN+rVV10": 4.6, "r²SCAN": 1.5, "PBEsol": 5.6, "LDA": 5.3, "HSE06": 1.8}, "d24_pm_per_V": {"r²SCAN+rVV10": 8.3, "r²SCAN": 8.0, "PBEsol": 9.5, "LDA": 10.6, "HSE06": 7.2}, "d33f_pm_per_V": {"r²SCAN+rVV10": -1.69, "r²SCAN": -1.7, "PBEsol": -1.41, "LDA": -1.92, "HSE06": -1.48}, "C11_C22_C33_GPa": {"r²SCAN+rVV10": [345, 385, 389], "r²SCAN": [336, 381, 386], "PBEsol": [326, 369, 372], "LDA": [360, 394, 395], "HSE06": [324, 386, 390]}, "C23_C13_C12_GPa": {"r²SCAN+rVV10": [134, 117, 150], "r²SCAN": [131, 110, 141], "PBEsol": [130, 113, 143], "LDA": [141, 132, 161], "HSE06": [130, 102, 135]}, "C44_C55_C66_GPa": {"r²SCAN+rVV10": [80, 60, 106], "r²SCAN": [79, 61, 104], "PBEsol": [74, 54, 100], "LDA": [76, 66, 105], "HSE06": [80, 59, 103]}, "Hill_bulk_and_shear_moduli_GPa": {"r²SCAN+rVV10": [212, 93], "r²SCAN": [206, 93], "PBEsol": [202, 86], "LDA": [223, 94], "HSE06": [201, 93]}, "gap_eV": {"r²SCAN+rVV10": 4.25, "r²SCAN": 4.31, "PBEsol": 3.82, "LDA": 3.82, "HSE06": 5.42}, "lattice_constants_A": {"r²SCAN+rVV10": [5.248, 5.059, 5.111], "r²SCAN": [5.266, 5.071, 5.126], "PBEsol": [5.243, 5.058, 5.107], "LDA": [5.191, 5.018, 5.063], "HSE06": [5.264, 5.076, 5.128]}, "what_explains_them_in_r²SCAN+rVV10": {"volume_per_cation_site_A3": 33.92, "density_g_per_cm3": 10.157, "by_element": {"Dy": {"coordination": 6.8, "bond_A": 2.296, "bader_charge_e": 2.2, "mean_born_charge_e": 3.95, "shift_against_O_pm_per_MV_per_cm": 0.99, "shift_against_O_pm_per_percent_of_strain": -1.19}, "Hf": {"coordination": 6.5, "bond_A": 2.124, "bader_charge_e": 2.72, "mean_born_charge_e": 5.14, "shift_against_O_pm_per_MV_per_cm": 0.88, "shift_against_O_pm_per_percent_of_strain": -0.6}, "O": {"coordination": 3.4, "bond_A": 2.137, "bader_charge_e": -1.37, "mean_born_charge_e": -2.58}}, "largest_shear_stress_that_the_held_shape_leaves_GPa": 0.8, "anions'_mean_polar_shift_A": 0.243, "vacancies'_and_guest_anions'_sites": [{"what": "anion vacancy", "bonded_sites": ["Dy", "Hf", "Hf"], "nearest_dopant_A": 2.0, "nearest_vacancy_A": 5.8}, {"what": "anion vacancy", "bonded_sites": ["Hf", "Hf", "Hf"], "nearest_dopant_A": 3.4, "nearest_vacancy_A": 5.8}], "effective_polar_frequency_per_cm": 290, "ions'_part_of_the_permittivity_33": {"linear": 20.1, "between fields of ±1 MV/cm": 20.1}, "with_the_ions_clamped": {"e33_C_per_m2": 0.5, "C33_GPa": 433}, "ions'_part_of_e33_C_per_m2": {"linear": -1.25, "between strains of ±0.5%": -1.26}}}, "tetragonal (P4₂/nmc)": {"mean_static_permittivity": {"r²SCAN+rVV10": 32.5, "r²SCAN": 37.4, "PBEsol": 30.8, "LDA": 31.9, "HSE06": 37.1}, "static_permittivity's_principal_values": {"r²SCAN+rVV10": [28.9, 30.3, 38.4], "r²SCAN": [29.0, 33.5, 49.6], "PBEsol": [28.1, 31.2, 33.0], "LDA": [29.3, 31.0, 35.5], "HSE06": [28.0, 29.8, 53.6]}, "mean_optical_permittivity": {"r²SCAN+rVV10": 4.65, "r²SCAN": 4.63, "PBEsol": 5.05, "LDA": 5.08, "HSE06": 4.35}, "gap_eV": {"r²SCAN+rVV10": 4.83, "r²SCAN": 4.8, "PBEsol": 4.32, "LDA": 4.27, "HSE06": 5.94}, "lattice_constants_A": {"r²SCAN+rVV10": [5.106, 5.109, 5.129], "r²SCAN": [5.12, 5.125, 5.145], "PBEsol": [5.102, 5.105, 5.123], "LDA": [5.056, 5.058, 5.074], "HSE06": [5.12, 5.124, 5.142]}, "share_of_Hf_and_Zr_with_eight_bonds_of_those_that_vacancies_allow": {"r²SCAN+rVV10": 0.67, "r²SCAN": 0.43, "PBEsol": 0.57, "LDA": 0.71, "HSE06": 0.48}, "no_value": {"r²SCAN+rVV10": "It's unstable against some strain, so nothing that rests on its stiffness is given."}, "what_explains_them_in_r²SCAN+rVV10": {"volume_per_cation_site_A3": 33.45, "density_g_per_cm3": 10.3, "by_element": {"Dy": {"coordination": 7.8, "bond_A": 2.344, "bader_charge_e": 2.22, "mean_born_charge_e": 3.99, "shift_against_O_pm_per_MV_per_cm": 0.83}, "Hf": {"coordination": 6.7, "bond_A": 2.135, "bader_charge_e": 2.73, "mean_born_charge_e": 5.2, "shift_against_O_pm_per_MV_per_cm": 1.03}, "O": {"coordination": 3.4, "bond_A": 2.154, "bader_charge_e": -1.38, "mean_born_charge_e": -2.61}}, "largest_shear_stress_that_the_held_shape_leaves_GPa": 0.4, "anions'_mean_tetragonal_shift_along_a_b_c_A": [0.08, 0.11, 0.15], "vacancies'_and_guest_anions'_sites": [{"what": "anion vacancy", "bonded_sites": ["Hf", "Hf", "Hf", "Hf"], "nearest_dopant_A": 4.2, "nearest_vacancy_A": 6.3}, {"what": "anion vacancy", "bonded_sites": ["Hf", "Hf", "Hf", "Hf"], "nearest_dopant_A": 4.2, "nearest_vacancy_A": 6.3}], "effective_polar_frequency_per_cm": 230, "ions'_part_of_the_permittivity_33": {"linear": 25.0, "between fields of ±1 MV/cm": 25.0}}}, "monoclinic (P2₁/c)": {"mean_static_permittivity": {"r²SCAN+rVV10": 17.2, "r²SCAN": 17.6, "PBEsol": 18.1, "LDA": 17.2, "HSE06": 16.9}, "static_permittivity's_principal_values": {"r²SCAN+rVV10": [14.8, 17.6, 19.1], "r²SCAN": [15.2, 18.0, 19.6], "PBEsol": [15.6, 18.5, 20.2], "LDA": [14.8, 17.6, 19.3], "HSE06": [14.8, 17.2, 18.7]}, "mean_optical_permittivity": {"r²SCAN+rVV10": 4.47, "r²SCAN": 4.44, "PBEsol": 4.83, "LDA": 4.86, "HSE06": 4.17}, "Hill_bulk_and_shear_moduli_GPa": {"r²SCAN+rVV10": [191, 93]}, "gap_eV": {"r²SCAN+rVV10": 4.19, "r²SCAN": 4.24, "PBEsol": 3.7, "LDA": 3.66, "HSE06": 5.32}, "lattice_constants_A": {"r²SCAN+rVV10": [5.298, 5.142, 5.202], "r²SCAN": [5.325, 5.163, 5.208], "PBEsol": [5.302, 5.147, 5.198], "LDA": [5.25, 5.101, 5.158], "HSE06": [5.331, 5.175, 5.204]}, "what_explains_them_in_r²SCAN+rVV10": {"angles_deg": [90.0, 90.0, 98.9], "volume_per_cation_site_A3": 35.01, "density_g_per_cm3": 9.842, "by_element": {"Dy": {"coordination": 6.6, "bond_A": 2.285, "bader_charge_e": 2.2, "mean_born_charge_e": 3.92, "shift_against_O_pm_per_MV_per_cm": 0.52}, "Hf": {"coordination": 6.5, "bond_A": 2.12, "bader_charge_e": 2.71, "mean_born_charge_e": 5.07, "shift_against_O_pm_per_MV_per_cm": 0.52}, "O": {"coordination": 3.4, "bond_A": 2.134, "bader_charge_e": -1.37, "mean_born_charge_e": -2.54}}, "largest_shear_stress_that_the_held_shape_leaves_GPa": 0.6, "vacancies'_and_guest_anions'_sites": [{"what": "anion vacancy", "bonded_sites": ["Dy", "Hf", "Hf"], "nearest_dopant_A": 2.1, "nearest_vacancy_A": 5.5}, {"what": "anion vacancy", "bonded_sites": ["Hf", "Hf", "Hf"], "nearest_dopant_A": 3.6, "nearest_vacancy_A": 5.5}], "effective_polar_frequency_per_cm": 334, "ions'_part_of_the_permittivity_33": {"linear": 13.1, "between fields of ±1 MV/cm": 13.1}}}}, "changes": {"from": "HfO2, stress-free", "the polar phase's mean static permittivity": {"r²SCAN+rVV10": 1.1, "r²SCAN": 0.7, "PBEsol": 1.3, "LDA": 1.5, "HSE06": 0.9, "methods_agree_on_the_sign": "yes"}, "the polar phase's e33, in C/m²": {"r²SCAN+rVV10": 0.65, "r²SCAN": 0.56, "PBEsol": 0.69, "LDA": 0.65, "HSE06": 0.65, "methods_agree_on_the_sign": "yes"}, "the polar phase's d33 with its plane clamped, in pm/V": {"r²SCAN+rVV10": 1.73, "r²SCAN": 1.4, "PBEsol": 2.01, "LDA": 1.72, "HSE06": 1.63, "methods_agree_on_the_sign": "yes"}, "the tetragonal phase's mean static permittivity": {"r²SCAN+rVV10": -47.1, "r²SCAN": -84.7, "PBEsol": -54.6, "LDA": -24.3, "HSE06": -44.2, "methods_agree_on_the_sign": "yes"}, "the monoclinic phase's mean static permittivity": {"r²SCAN+rVV10": -0.1, "r²SCAN": 0.0, "PBEsol": -0.1, "LDA": -0.3, "HSE06": -0.1, "methods_agree_on_the_sign": "too close to tell"}}, "r²SCAN+rVV10_structure_of_the_polar_phase": {"cell_A": [[10.496, 0.0, 0.0], [0.0, 10.118, 0.0], [0.0, 0.0, 10.222]], "fractional_positions": {"Dy": "0.9854 0.9967 0.0006; 0.7623 0.4833 0.7308; 0.4986 0.4884 0.5004; 0.5137 0.2550 0.2486", "Hf": "0.9835 0.9903 0.5060; 0.0154 0.7566 0.7540; 0.0186 0.7577 0.2489; 0.9802 0.4930 0.9972; 0.9919 0.4944 0.4939; 0.0174 0.2587 0.7513; 0.0204 0.2617 0.2504; 0.7647 0.9896 0.7499; 0.7642 0.9922 0.2603; 0.7401 0.7708 0.0183; 0.7354 0.7569 0.5004; 0.7687 0.4915 0.2483; 0.7344 0.2605 0.9991; 0.7597 0.2533 0.4839; 0.4807 0.9926 0.9990; 0.4765 0.9767 0.4828; 0.4966 0.7659 0.7456; 0.5121 0.7525 0.2425; 0.4824 0.4937 0.0069; 0.5090 0.2617 0.7682; 0.2609 0.9955 0.7498; 0.2612 0.9914 0.2480; 0.2321 0.7573 0.9987; 0.2287 0.7551 0.5029; 0.2690 0.4918 0.7510; 0.2668 0.4905 0.2529; 0.2312 0.2651 0.0061; 0.2383 0.2601 0.5037", "O": "0.8567 0.8500 0.8762; 0.8800 0.8488 0.6280; 0.8656 0.8587 0.3816; 0.8754 0.8541 0.1381; 0.9227 0.5966 0.8226; 0.8236 0.5853 0.5431; 0.9371 0.5905 0.3111; 0.8137 0.5943 0.0651; 0.8712 0.3460 0.8742; 0.8964 0.3535 0.6154; 0.8789 0.3595 0.3680; 0.8845 0.3610 0.1231; 0.9286 0.0903 0.8085; 0.8158 0.0858 0.5779; 0.9216 0.1036 0.3387; 0.8096 0.1048 0.0968; 0.6138 0.8628 0.8742; 0.6220 0.9069 0.6206; 0.6113 0.8734 0.3745; 0.6312 0.9041 0.1280; 0.6075 0.6452 0.6304; 0.6789 0.6523 0.3274; 0.5728 0.6624 0.0683; 0.6112 0.3982 0.8737; 0.6323 0.3249 0.6181; 0.6425 0.3864 0.3714; 0.6365 0.3995 0.1182; 0.6768 0.1493 0.8244; 0.6601 0.1250 0.3682; 0.5647 0.1616 0.0528; 0.3587 0.8613 0.8730; 0.3766 0.8575 0.6204; 0.3626 0.8471 0.3753; 0.3840 0.8565 0.1226; 0.4380 0.5977 0.8323; 0.3264 0.6037 0.5858; 0.4328 0.5888 0.3115; 0.3180 0.5964 0.0747; 0.3664 0.3601 0.8805; 0.3840 0.3516 0.6364; 0.3628 0.3568 0.3804; 0.3740 0.3623 0.1235; 0.4326 0.0857 0.8192; 0.3404 0.0995 0.5737; 0.4247 0.0739 0.3196; 0.3176 0.0923 0.0716; 0.1187 0.8893 0.8684; 0.1325 0.8958 0.6231; 0.1123 0.8957 0.3752; 0.1380 0.8860 0.1276; 0.1806 0.6546 0.8231; 0.0677 0.6590 0.5763; 0.1803 0.6561 0.3291; 0.0636 0.6624 0.0681; 0.1170 0.3954 0.8760; 0.1397 0.3967 0.6253; 0.1214 0.3924 0.3754; 0.1304 0.4042 0.1269; 0.1818 0.1590 0.8280; 0.0765 0.1543 0.5765; 0.1812 0.1569 0.3261; 0.0741 0.1697 0.0821"}}, "notes_on_the_results": {"doubts": ["In every method the tetragonal cell has distorted with the cell's own period, and only 43 to 71% of the Hf and Zr that could have eight bonds keep them. That can halve its permittivity.", "In r²SCAN+rVV10 the tetragonal cell would deform if it were wholly free, so its permittivity is only that of a held cell. The other methods weren't tested for that."]}, "run_times": ["one phase's search with PET-MAD, and its r²SCAN+rVV10 relaxations in our DFT code, 3 runs (94 atoms): 1,244 to 2,114 s each on 4 vCPUs (AMD EPYC).", "one phase's search with PET-MAD, and its r²SCAN+rVV10 relaxations in our DFT code, 3 runs (94 atoms): 2,171 to 3,438 s each on 8 vCPUs (AMD EPYC).", "r²SCAN+rVV10 relaxations and responses to fields and strains, for 3 phases, in our DFT code (94 atoms): 3,467 s on 16 vCPUs (AMD EPYC).", "the phases relaxed again in r²SCAN, in our DFT code, with steps from PET-MAD (94 atoms): 221 s on 8 vCPUs (AMD EPYC).", "r²SCAN relaxations and responses to fields and strains, for 3 phases, in our DFT code (94 atoms): 2,002 s on 16 vCPUs (AMD EPYC).", "the phases relaxed again in PBEsol, in our DFT code, with steps from PET-MAD (94 atoms): 99 s on 8 vCPUs (AMD EPYC).", "PBEsol relaxations and responses to fields and strains, for 3 phases, in our DFT code (94 atoms): 1,652 s on 16 vCPUs (AMD EPYC).", "the phases relaxed again in LDA, in our DFT code, with steps from PET-MAD (94 atoms): 130 s on 8 vCPUs (AMD EPYC).", "LDA relaxations and responses to fields and strains, for 3 phases, in our DFT code (94 atoms): 1,187 s on 16 vCPUs (AMD EPYC).", "HSE06 relaxations and responses to fields and strains, for 3 phases, in our DFT code (94 atoms): 516 s on one H200."]}